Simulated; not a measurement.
{"material": "Hf0.5Zr0.5O2 with Al on 6.25% of the cation sites and compensating vacancies on 1.56% of the O sites, as a (001) film at -1% biaxial strain", "series": ["Hf0.5Zr0.5O2 with 2 Al on cation sites and 1 anion vacancy, in a cell of 32 formula units, as a (001) film: the strain changes", "Fluorite oxides with 2 Al on cation sites and 1 anion vacancy, in a cell of 32 formula units, as a (001) film at -1% strain: the host changes", "Hf0.5Zr0.5O2 with 2 X on cation sites and 1 anion vacancy, in a cell of 32 formula units, as a (001) film at -1% strain: the element X changes"], "method": "Plane-wave PAW DFT in our DFT code, with static nuclei, in a neutral periodic cell of 32 formula units, Hf15Zr15Al2O63. Structures were searched with the learned potential PET-MAD, which also proposed the steps, and relaxed on r²SCAN+rVV10's forces at the k-point (¼, ¼, ¼). Values in r²SCAN, PBEsol and LDA are each relaxed again in that functional, on its own lattice, and HSE06's are single points on the r²SCAN+rVV10 structures. Energies, gaps and charges are taken on four k-points that include Γ, after a search for lower electronic states, which also tries spin in the main method, and in the others if the gap is narrow. A gap is between the last filled and the first empty level there, a defect's included. The smooth cutoff is centred at 570 eV, or 510 eV in HSE06. The film is a bulk cell with no surfaces, whose plane is held at this strain from the same composition's stress-free polar phase (positive is tensile). It can stretch and shear out of that plane. The polar phase's long axis is a, its polar and spacer layers alternate along b, and its polar axis is c. Space groups are those of the pure oxides. The starting state was tested for a plateau by relaxing its atoms further, towards 0.001 eV/Å, and then its cell if they moved, and any fall of over 0.5 meV per formula unit was kept. The reversed states and any minimum on a route weren't tested so. The cations are in one fixed quasi-random arrangement. Coordinations are Hoppe's effective ones, with their weighted bond lengths. The dopants' and vacancies' sites aren't searched again in the reversed state, so it can differ in energy. Uniform reversal is a climbing elastic band on which the rows of anions along c are held in step, as is the ions' net shift along a and b. The atoms are otherwise free. A barrier is its top over the starting state. That top wasn't tested for a second unstable direction, so a lower way may lie beside it. The polarisation is half the charge that a reversal moves along c, by Berry phases. Those phases, and the images' and the reversed state's energies, are at (¼, ¼, ¼). The steepest slope is the field along c at which the band's own path would run downhill throughout. Nothing is relaxed in a field, so it only estimates the intrinsic coercive field. Real films switch by nuclei and moving walls, at lower fields. The free path holds no atoms, and its barrier depends on the cell's size. It was searched with PET-MAD, on which its way between the saddles rests. The other methods have only the saddle that is highest in the main one.", "known_errors": ["The checks against measurements give mean differences, for r²SCAN+rVV10 unless another method is named. Our marks were set beforehand. A value's is in brackets, and changes between compositions or stresses have to be within 50% of their size, with 80% going the right way.", "The polarisation by the tetragonal route, against spontaneous ones inferred from Y-doped HfO2 films: 12% off on 3 values (mark 20%). This met our marks.", "That polarisation, against √3 times the remanent one of (111) HfO2 films with Ce, Y or Zr: 2.1 times as large on 5 values (mark 20%); the changes are 46% off; 2 of 2 go the right way. This missed our marks. A remanent value counts only the part of a film that is polar and switches.", "The steepest slope of a uniform reversal's energy against its polarisation, on the route where it's least, against the coercive fields along c of (111) HfO2 films with Ce, Y or Zr: 7.7 times as large on 5 values (mark 50%). This missed our marks. Films switch by nuclei and moving walls.", "Barriers have no measured values. Other dopants weren't checked, nor the effects of vacancies or strain.", "VASP's r²SCAN+rVV10 differs by 4% on 22 barriers (of 74 meV per formula unit on average).", "In undoped crystals, on 24 barriers (of 106 meV per formula unit on average), the differences from the RPA are 5% for r²SCAN+rVV10, 7% for r²SCAN, 5% for PBEsol, 9% for LDA and 12% for HSE06.", "The free path is searched twice, the second time harder, and the lower sound one is kept. ", "Our DFT code warns that the Berry phases' mesh is coarse, but 2×2×4 k-points changed 15 polarisations by 0.3% at most.", "Another quasi-random arrangement of the dopants changed 48 uniform barriers by 11% on average, and 37 meV per formula unit at most."], "starting_state": {"r²SCAN+rVV10": {"a_b_c_A": [5.188, 4.969, 5.081], "angles_deg": [90.2, 90.4, 90.0], "volume_per_cation_site_A3": 32.74, "by_element": {"Al": {"coordination": 5.1, "bond_A": 1.907, "bader_charge_e": 2.6}, "Hf": {"coordination": 6.7, "bond_A": 2.121, "bader_charge_e": 2.73}, "Zr": {"coordination": 6.6, "bond_A": 2.129, "bader_charge_e": 2.68}, "O": {"coordination": 3.3, "bond_A": 2.108, "bader_charge_e": -1.37}}, "mean_anion_shifts_from_fluorite_A": {"tetragonal_along_a": 0.341, "polar_along_c": 0.247, "antipolar_along_c": 0.252}, "mean_stress_in_the_plane_GPa": -4.4}, "gap_eV": {"r²SCAN+rVV10": 4.1, "HSE06": 5.23}}, "uniform_reversal": {"by the tetragonal structure": {"motion": "The threefold oxygens go back through their fluorite sites, and the same layers end polar.", "barrier_meV_per_formula_unit": {"r²SCAN+rVV10": 57.0, "r²SCAN": 53.6, "PBEsol": 51.4, "LDA": 53.6, "HSE06": 51.9}, "polarisation_uC_per_cm2": {"r²SCAN+rVV10": 47.6, "r²SCAN": 45.6, "PBEsol": 48.3, "LDA": 50.5}, "steepest_slope_as_a_field_there_and_back_MV_per_cm": {"r²SCAN+rVV10": [8.8, 6.4], "r²SCAN": [6.0], "PBEsol": [8.1, 6.2], "LDA": [9.4, 5.6]}, "reversed_state's_energy_meV_per_formula_unit": {"r²SCAN+rVV10": 41.2, "r²SCAN": 39.4, "PBEsol": 37.2, "LDA": 41.8}, "r²SCAN+rVV10": {"tetragonal_minimum": "a distorted one, in which only 61% of the Hf and Zr that could have eight bonds keep them", "anions'_mean_travel_against_the_cations_A": 0.494, "effective_charge_of_an_anion_over_that_travel_e": -2.0, "images": {"charge_switched_uC_per_cm2": [0.0, 6.8, 13.8, 20.4, 25.4, 35.2, 43.4, 53.0, 65.4, 77.8, 83.5, 89.7, 95.3], "energy_meV_per_formula_unit": [0.0, 5.5, 17.1, 26.3, 28.4, 21.8, 17.0, 23.3, 44.3, 57.2, 54.0, 46.1, 41.2], "largest_force_left_eV_per_A": 0.03}}, "top": {"r²SCAN+rVV10": {"a_b_c_A": [5.188, 4.969, 5.098], "angles_deg": [89.4, 88.8, 90.0], "volume_per_cation_site_A3": 32.84, "by_element": {"Al": {"coordination": 5.1, "bond_A": 1.918, "bader_charge_e": 2.6}, "Hf": {"coordination": 6.4, "bond_A": 2.11, "bader_charge_e": 2.73}, "Zr": {"coordination": 6.2, "bond_A": 2.114, "bader_charge_e": 2.68}, "O": {"coordination": 3.2, "bond_A": 2.098, "bader_charge_e": -1.37}}, "mean_anion_shifts_from_fluorite_A": {"tetragonal_along_a": 0.323, "polar_along_c": -0.151, "antipolar_along_c": -0.154}, "mean_stress_in_the_plane_GPa": -5.9}, "gap_eV": {"r²SCAN+rVV10": 4.11, "HSE06": 5.23}}}, "with the layers changing roles": {"motion": "The spacer layers turn polar as the polar ones turn into spacers. Halfway is the Pbcn structure, or the tetragonal one where the antipolar shift vanishes.", "barrier_meV_per_formula_unit": {"r²SCAN+rVV10": 39.9, "r²SCAN": 38.9, "PBEsol": 38.8, "LDA": 36.3, "HSE06": 37.2}, "polarisation_uC_per_cm2": {"r²SCAN+rVV10": 45.1, "r²SCAN": 43.2, "PBEsol": 46.2, "LDA": 47.2}, "steepest_slope_as_a_field_there_and_back_MV_per_cm": {"r²SCAN+rVV10": [8.8, 4.9], "r²SCAN": [8.9, 4.9], "PBEsol": [9.0, 5.0], "LDA": [3.5]}, "reversed_state's_energy_meV_per_formula_unit": {"r²SCAN+rVV10": 26.9, "r²SCAN": 24.5, "PBEsol": 26.0, "LDA": 29.4}, "antipolar_shift_near_halfway_A": {"r²SCAN+rVV10": 0.04, "r²SCAN": 0.04, "PBEsol": 0.03, "LDA": 0.03}, "r²SCAN+rVV10": {"anions'_mean_travel_against_the_cations_A": 0.467, "effective_charge_of_an_anion_over_that_travel_e": -2.0, "images": {"charge_switched_uC_per_cm2": [0.0, 4.4, 9.5, 15.0, 21.6, 30.3, 34.8, 41.4, 51.6, 59.8, 69.1, 73.2, 79.5, 85.1, 90.2], "energy_meV_per_formula_unit": [0.0, 2.5, 9.8, 19.7, 29.4, 34.5, 34.4, 31.9, 33.0, 37.2, 40.0, 39.5, 35.4, 29.9, 26.9], "largest_force_left_eV_per_A": 0.07}}, "top": {"r²SCAN+rVV10": {"a_b_c_A": [5.188, 4.969, 5.085], "angles_deg": [89.9, 88.2, 90.0], "volume_per_cation_site_A3": 32.75, "by_element": {"Al": {"coordination": 5.0, "bond_A": 1.895, "bader_charge_e": 2.6}, "Hf": {"coordination": 6.4, "bond_A": 2.114, "bader_charge_e": 2.73}, "Zr": {"coordination": 6.3, "bond_A": 2.124, "bader_charge_e": 2.69}, "O": {"coordination": 3.2, "bond_A": 2.101, "bader_charge_e": -1.37}}, "mean_anion_shifts_from_fluorite_A": {"tetragonal_along_a": 0.303, "polar_along_c": -0.105, "antipolar_along_c": 0.106}, "mean_stress_in_the_plane_GPa": -5.1}, "gap_eV": {"r²SCAN+rVV10": 4.07, "HSE06": 5.19}}}, "across the cation planes": {"motion": "The threefold oxygens go on through a plane of cations, by the Pbcm structure. That moves charge the opposite way to the other two routes.", "barrier_meV_per_formula_unit": {"r²SCAN+rVV10": 135.8, "r²SCAN": 148.0, "PBEsol": 135.6, "LDA": 132.6, "HSE06": 162.3}, "polarisation_uC_per_cm2": {"r²SCAN+rVV10": 71.4, "r²SCAN": 72.6, "PBEsol": 70.6, "LDA": 71.1}, "steepest_slope_as_a_field_there_and_back_MV_per_cm": {"r²SCAN+rVV10": [17.4, 13.8], "r²SCAN": [17.9, 14.7], "PBEsol": [17.4, 14.1], "LDA": [18.3, 15.2]}, "reversed_state's_energy_meV_per_formula_unit": {"r²SCAN+rVV10": 13.5, "r²SCAN": 13.1, "PBEsol": 11.7, "LDA": 12.8}, "r²SCAN+rVV10": {"anions'_mean_travel_against_the_cations_A": 0.744, "effective_charge_of_an_anion_over_that_travel_e": -1.99, "images": {"charge_switched_uC_per_cm2": [0.0, 7.0, 17.1, 31.0, 49.8, 74.7, 92.0, 109.2, 124.1, 135.6, 142.8], "energy_meV_per_formula_unit": [0.0, 38.3, 78.9, 114.9, 135.8, 123.7, 91.3, 52.5, 22.3, 13.5], "largest_force_left_eV_per_A": 0.03}}, "top": {"r²SCAN+rVV10": {"a_b_c_A": [5.188, 4.969, 5.005], "angles_deg": [89.8, 90.0, 90.0], "volume_per_cation_site_A3": 32.25, "by_element": {"Al": {"coordination": 5.2, "bond_A": 1.916, "bader_charge_e": 2.59}, "Hf": {"coordination": 6.3, "bond_A": 2.114, "bader_charge_e": 2.72}, "Zr": {"coordination": 6.2, "bond_A": 2.123, "bader_charge_e": 2.67}, "O": {"coordination": 3.1, "bond_A": 2.091, "bader_charge_e": -1.36}}, "mean_anion_shifts_from_fluorite_A": {"tetragonal_along_a": 0.366, "polar_along_c": 0.628, "antipolar_along_c": 0.627}, "mean_stress_in_the_plane_GPa": -1.7}, "gap_eV": {"r²SCAN+rVV10": 3.75, "HSE06": 4.9}}}}, "easiest_uniform_route": {"r²SCAN+rVV10": "with the layers changing roles", "r²SCAN": "with the layers changing roles", "PBEsol": "with the layers changing roles", "LDA": "with the layers changing roles", "HSE06": "with the layers changing roles"}, "lowest_free_path_found": {"search": "PET-MAD relaxed 14 paths, towards 3 reversed states. The one that was kept, by its r²SCAN+rVV10 top, began as the route with the layers changing roles, taken as a moving front. It has 3 high summits in PET-MAD, of which r²SCAN+rVV10 refined 1.", "barrier_meV_per_formula_unit": {"r²SCAN+rVV10": 30.6, "r²SCAN": 28.9, "PBEsol": 29.8, "LDA": 30.4, "HSE06": 27.6}, "r²SCAN+rVV10": {"barrier_eV_per_cell": 0.98, "barrier_over_the_lowest_uniform_one": 0.77, "rows_of_oxygen_at_the_top": {"under a fifth of the way": 0, "on their way": 6, "over four fifths of the way": 10}}, "top": {"r²SCAN+rVV10": {"a_b_c_A": [5.188, 4.969, 5.094], "angles_deg": [90.2, 88.6, 90.0], "volume_per_cation_site_A3": 32.81, "by_element": {"Al": {"coordination": 5.0, "bond_A": 1.887, "bader_charge_e": 2.6}, "Hf": {"coordination": 6.5, "bond_A": 2.118, "bader_charge_e": 2.73}, "Zr": {"coordination": 6.4, "bond_A": 2.124, "bader_charge_e": 2.68}, "O": {"coordination": 3.2, "bond_A": 2.101, "bader_charge_e": -1.37}}, "mean_anion_shifts_from_fluorite_A": {"tetragonal_along_a": 0.32, "polar_along_c": -0.15, "antipolar_along_c": 0.159}, "mean_stress_in_the_plane_GPa": -4.9}, "gap_eV": {"r²SCAN+rVV10": 4.0, "HSE06": 5.12}}}, "changes": {"from": "Hf0.5Zr0.5O2 with Al on 6.25% of the cation sites and compensating vacancies on 1.56% of the O sites, as a (001) film at 0% biaxial strain", "the barrier to uniform reversal by the tetragonal structure, in meV per formula unit": {"r²SCAN+rVV10": 7.9, "r²SCAN": 9.1, "PBEsol": 6.1, "LDA": 3.5, "HSE06": 7.7, "methods_agree_on_the_sign": "yes"}, "the barrier to uniform reversal with the layers changing roles, in meV per formula unit": "Not compared, as the two cases' bands pass by different structures halfway.", "the barrier to uniform reversal across the cation planes, in meV per formula unit": {"r²SCAN+rVV10": -10.3, "r²SCAN": -12.8, "PBEsol": -9.3, "LDA": -7.2, "HSE06": -13.2, "methods_agree_on_the_sign": "yes"}, "the barrier on the lowest free path found, in meV per formula unit": {"methods_agree_on_the_sign": "yes among these, but there is no value in LDA", "note": "In the other case the free path's top may not be its true saddle. Its record lists a further doubt on this."}, "the polarisation that reverses by the tetragonal structure, in μC/cm²": {"r²SCAN+rVV10": 4.3, "r²SCAN": 4.6, "PBEsol": 3.5, "LDA": 3.2, "methods_agree_on_the_sign": "yes"}, "the polarisation that reverses across the cation planes, in μC/cm²": {"r²SCAN+rVV10": -1.2, "r²SCAN": -1.5, "PBEsol": -0.8, "LDA": 0.1, "methods_agree_on_the_sign": "too close to tell"}}, "r²SCAN+rVV10_structure_at_the_top_with_the_layers_changing_roles": {"cell_A": [[10.375, 0.0, 0.0], [0.0, 9.937, 0.0], [0.32, 0.012, 10.165]], "fractional_positions": {"Al": "0.9873 0.9891 0.0172; 0.2193 0.5104 0.2742", "Hf": "0.0101 0.9914 0.5270; 0.9977 0.2325 0.7766; 0.0121 0.4882 0.5212; 0.9990 0.7567 0.2612; 0.2554 0.2619 0.5217; 0.2569 0.7442 0.5089; 0.4971 0.2543 0.2806; 0.4864 0.2565 0.7853; 0.5127 0.4954 0.0333; 0.5109 0.4894 0.5285; 0.4921 0.7436 0.2729; 0.7362 0.9966 0.7696; 0.7629 0.2512 0.0255; 0.7614 0.2513 0.5247; 0.7605 0.7582 0.0251", "Zr": "0.9993 0.2435 0.2611; 0.0052 0.4979 0.0188; 0.9811 0.7438 0.7604; 0.2454 0.0111 0.2717; 0.2571 0.0164 0.7624; 0.2612 0.2782 0.0426; 0.2414 0.5026 0.7700; 0.2593 0.7532 0.0301; 0.5058 0.9943 0.0294; 0.5024 0.9930 0.5224; 0.4859 0.7496 0.7733; 0.7451 0.9963 0.2739; 0.7500 0.4967 0.2737; 0.7405 0.4905 0.7721; 0.7541 0.7515 0.5194", "O": "0.1601 0.1432 0.1534; 0.0924 0.1215 0.3928; 0.1524 0.1227 0.6356; 0.0827 0.0734 0.8819; 0.1064 0.3897 0.1541; 0.1627 0.3828 0.3977; 0.1047 0.3661 0.6511; 0.1453 0.3693 0.9004; 0.1625 0.6265 0.1448; 0.0850 0.6168 0.3771; 0.1519 0.6141 0.6266; 0.0932 0.6386 0.8867; 0.1015 0.8817 0.1047; 0.1473 0.8681 0.3859; 0.1070 0.8713 0.6586; 0.4100 0.1470 0.1339; 0.3454 0.1244 0.3942; 0.4037 0.1273 0.6464; 0.3294 0.1542 0.8869; 0.3539 0.4078 0.1685; 0.4097 0.3620 0.4190; 0.3552 0.3768 0.6570; 0.3959 0.3936 0.9076; 0.4196 0.6570 0.1092; 0.3324 0.6216 0.3647; 0.4029 0.6308 0.6265; 0.3312 0.6457 0.8734; 0.3551 0.8909 0.1478; 0.3975 0.8692 0.3961; 0.3509 0.8769 0.6382; 0.3789 0.8912 0.8931; 0.6620 0.1056 0.1224; 0.5905 0.1097 0.3762; 0.6604 0.1043 0.6206; 0.5789 0.1024 0.8717; 0.6103 0.3621 0.1511; 0.6541 0.3658 0.4004; 0.6057 0.3588 0.6509; 0.6444 0.3585 0.9016; 0.6648 0.6064 0.1223; 0.5877 0.6060 0.3761; 0.6588 0.6049 0.6232; 0.5799 0.6011 0.8688; 0.6070 0.8621 0.1470; 0.6448 0.8643 0.3953; 0.6016 0.8631 0.6461; 0.6421 0.8604 0.8966; 0.9186 0.1290 0.1119; 0.8405 0.1425 0.3698; 0.9078 0.1293 0.6289; 0.8308 0.1387 0.8692; 0.8603 0.3766 0.1463; 0.9034 0.3843 0.3942; 0.8581 0.3744 0.6476; 0.9002 0.3766 0.8967; 0.9109 0.6389 0.1237; 0.8383 0.6489 0.3645; 0.9027 0.6291 0.6209; 0.8353 0.6324 0.8767; 0.8577 0.8814 0.1467; 0.9013 0.8880 0.3949; 0.8527 0.8762 0.6462; 0.9031 0.8800 0.9010"}}, "run_times": ["tighter r²SCAN+rVV10 relaxations of the phases in our DFT code, 6 runs (95 atoms): 66 to 174 s each on 8 vCPUs (AMD EPYC, Intel Xeon).", "one route's r²SCAN+rVV10 relaxations and elastic bands in our DFT code, with starts and steps from PET-MAD, 4 runs (95 atoms): 640 to 2,555 s each on 8 vCPUs (AMD EPYC, Intel Xeon).", "a search for paths with PET-MAD, and its r²SCAN+rVV10 saddles in our DFT code, 2 runs (95 atoms): 1,328 to 1,585 s each on 16 vCPUs (AMD EPYC, Intel Xeon).", "r²SCAN+rVV10 single points in our DFT code, with a search for lower electronic states and Bader charges (95 atoms): 1,595 s on 8 vCPUs (AMD EPYC).", "the phases, bands and saddle relaxed again in r²SCAN, in our DFT code, with steps from PET-MAD (95 atoms): 4,812 s on 8 vCPUs (Intel Xeon).", "tighter r²SCAN relaxations of the phases in our DFT code (95 atoms): 282 s on 8 vCPUs (AMD EPYC).", "r²SCAN single points in our DFT code, with a search for lower electronic states (95 atoms): 1,577 s on 8 vCPUs (Intel Xeon).", "the phases, bands and saddle relaxed again in PBEsol, in our DFT code, with steps from PET-MAD (95 atoms): 3,253 s on 8 vCPUs (Intel Xeon).", "tighter PBEsol relaxations of the phases in our DFT code (95 atoms): 217 s on 8 vCPUs (AMD EPYC).", "PBEsol single points in our DFT code, with a search for lower electronic states (95 atoms): 215 s on 8 vCPUs (AMD EPYC).", "the phases, bands and saddle relaxed again in LDA, in our DFT code, with steps from PET-MAD (95 atoms): 4,264 s on 8 vCPUs (Intel Xeon).", "tighter LDA relaxations of the phases in our DFT code (95 atoms): 285 s on 8 vCPUs (Intel Xeon).", "LDA single points in our DFT code, with a search for lower electronic states (95 atoms): 124 s on 8 vCPUs (AMD EPYC).", "HSE06 single points in our DFT code, with a search for lower electronic states (95 atoms): 7,529 s on 16 vCPUs (Intel Xeon).", "r²SCAN+rVV10 single points in our DFT code, with a search for lower electronic states and Berry phases (95 atoms): 2,549 s on 8 vCPUs (AMD EPYC 9755).", "r²SCAN single points in our DFT code, with a search for lower electronic states and Berry phases (95 atoms): 2,222 s on 8 vCPUs (AMD EPYC).", "PBEsol single points in our DFT code, with a search for lower electronic states and Berry phases (95 atoms): 605 s on 8 vCPUs (AMD EPYC).", "LDA single points in our DFT code, with a search for lower electronic states and Berry phases (95 atoms): 590 s on 8 vCPUs (AMD EPYC).", "HSE06 single points in our DFT code, with a search for lower electronic states (95 atoms): 14 s on one H100."]}